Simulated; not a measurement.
{"formula": "La2Pt3CuSi4", "space_group": "P-4m2", "property": "Bader charges", "method": {"name": "r²SCAN, with Bader's analysis of the density", "program": "our DFT code", "known_error": "In our tests on over 100 crystals, our DFT code's and VASP's mean charges of an element differed by 0.01 e in the median, and by about 0.3 e at most, in perchlorates, where our DFT code's match a calculation with all the electrons."}, "notes": ["Sites are numbered by element in the order of the structure's list, and are given only where an element's atoms differ by 0.05 e or more.", "A Bader charge is not an oxidation state: in a salt it's usually smaller, and in an alloy it also counts how the atoms share the space.", "Our own script averages the atoms' charges, and gives any maximum of the density on a bond between two like atoms of a non-metal or metalloid to those atoms.", "Electrons between the atoms, as in an electride, count as an atom's unless the density has a maximum there.", "The values leave out spin–orbit coupling."], "values": {"mean_charges_e": {"La": 1.61, "Pt": -1.77, "Cu": -0.16, "Si": 0.56}, "charges_of_unlike_sites_e": {"Pt1": -1.44, "Pt2": -1.94, "Si1": 0.9, "Si2": 0.88, "Si3": 0.23}, "mean_basin_volumes_Å3": {"La": 20.1, "Pt": 23.9, "Cu": 14.4, "Si": 13.6}}, "structure": {"cell": {"a": 4.272, "c": 9.897}, "sites": [["La", "2g", 0, 0.5, 0.2507], ["Pt", "1a", 0, 0, 0], ["Pt", "2g", 0, 0.5, 0.6199], ["Cu", "1b", 0.5, 0.5, 0], ["Si", "1c", 0.5, 0.5, 0.5], ["Si", "1d", 0, 0, 0.5], ["Si", "2g", 0, 0.5, 0.8714]], "relaxed_in": "r²SCAN", "starting_structure": "a calculated one from the Alexandria database"}, "ground_state": {"method": "r²SCAN", "program": "our DFT code", "energy_above_hull_meV_per_atom": 0, "magnetic_order": "none"}, "run_times": {"this_property": ["Our DFT code, r²SCAN single point with Bader charges (10 atoms, 486 k-points): 38 s on 4 vCPUs (AMD EPYC)."]}}